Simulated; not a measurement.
{"formula": "LaAlH6", "space_group": "R-3m", "property": "infrared spectrum", "method": {"name": "r²SCAN, from the harmonic vibrations at Γ and the Born charges", "program": "dft", "known_error": "In our tests of r²SCAN on 200 measured infrared and Raman lines of 41 crystals, half of the frequencies were within 1.6% and nine in ten within 7%, soft ones worst, but no intensity was compared with a measurement."}, "notes": ["By symmetry, the optical modes are 2A1g + 3Eg, seen in Raman spectra alone; 3A2u + 4Eu, seen in infrared spectra alone; and A1u + A2g, seen in neither.", "Only a few kinds of bond are examined in naming a mode's motion, so it may also stretch others.", "The lines are at their harmonic, transverse frequencies, and a negative one is imaginary. Stability away from Γ wasn't calculated. Intensities are areas, averaged over directions and for a mole of the formula as it's written. A relative one has the largest as 100, and is null where symmetry forbids the line. Brackets give the direction of the field that is absorbed. Only the main shares of the kinetic energy are given.", "The remaining notes are on the crystal's structure and ground state.", "The gap in r²SCAN is typically 20 to 30% too narrow, by our tests."], "caution": "Some of these results are doubtful; see the notes after them.", "values": {"infrared_active_lines": 7, "strongest_line_cm-1": null, "as_calculated_for_the_unstable_structure": {"strongest_line_cm-1": 772, "its_intensity_km_per_mol": 6824, "total_intensity_km_per_mol": 22782, "highest_polar_longitudinal_frequency_cm-1": 1576, "lines": [{"frequency_cm-1": -143, "symmetry": "A2g", "relative_intensity": null, "raman_active": false, "kinetic_energy": "H 100%", "motion": "turns AlH₆ groups"}, {"frequency_cm-1": 204, "symmetry": "Eu (⊥ c)", "relative_intensity": 7, "raman_active": false, "kinetic_energy": "Al 72%, La 19%", "motion": "shifts AlH₆ groups"}, {"frequency_cm-1": 297, "symmetry": "A2u (∥ c)", "relative_intensity": 8, "raman_active": false, "kinetic_energy": "Al 67%, La 19%", "motion": "shifts AlH₆ groups"}, {"frequency_cm-1": 682, "symmetry": "Eu (⊥ c)", "relative_intensity": 83, "raman_active": false, "kinetic_energy": "H 91%", "motion": "bends AlH₆ groups"}, {"frequency_cm-1": 772, "symmetry": "A1u", "relative_intensity": null, "raman_active": false, "kinetic_energy": "H 100%", "motion": "bends AlH₆ groups"}, {"frequency_cm-1": 772, "symmetry": "A2u (∥ c)", "relative_intensity": 100, "raman_active": false, "kinetic_energy": "H 84%, Al 16%", "motion": "bends AlH₆ groups"}, {"frequency_cm-1": 772, "symmetry": "Eg", "relative_intensity": null, "raman_active": true, "kinetic_energy": "H 100%", "motion": "turns AlH₆ groups"}, {"frequency_cm-1": 892, "symmetry": "Eu (⊥ c)", "relative_intensity": 39, "raman_active": false, "kinetic_energy": "H 100%", "motion": "bends AlH₆ groups"}, {"frequency_cm-1": 984, "symmetry": "Eg", "relative_intensity": null, "raman_active": true, "kinetic_energy": "H 100%", "motion": "bends AlH₆ groups"}, {"frequency_cm-1": 1078, "symmetry": "A1g", "relative_intensity": null, "raman_active": true, "kinetic_energy": "H 100%", "motion": "bends AlH₆ groups"}, {"frequency_cm-1": 1405, "symmetry": "Eu (⊥ c)", "relative_intensity": 87, "raman_active": false, "kinetic_energy": "H 98%", "motion": "stretches Al–H antisymmetrically"}, {"frequency_cm-1": 1428, "symmetry": "Eg", "relative_intensity": null, "raman_active": true, "kinetic_energy": "H 100%", "motion": "stretches Al–H antisymmetrically"}, {"frequency_cm-1": 1527, "symmetry": "A2u (∥ c)", "relative_intensity": 11, "raman_active": false, "kinetic_energy": "H 98%", "motion": "stretches Al–H antisymmetrically"}, {"frequency_cm-1": 1685, "symmetry": "A1g", "relative_intensity": null, "raman_active": true, "kinetic_energy": "H 100%", "motion": "stretches Al–H symmetrically"}]}}, "structure": {"cell": {"a": 6.522, "c": 6.298}, "sites": [["La", "3a", 0, 0, 0], ["Al", "3b", 0, 0, 0.5], ["H", "18h", 0.1175, 0.8825, 0.6741]], "relaxed_in": "r²SCAN", "starting_structure": "a calculated one from the Materials Project"}, "ground_state": {"method": "r²SCAN", "program": "dft", "energy_above_hull_meV_per_atom": 0, "magnetic_order": "none"}, "notes_on_the_results": {"notes": ["The second strongest line, at 1405 cm⁻¹, is 87% as strong as the strongest, so a small error could make them change places. No line or strength counts as a value, since the structure is unstable.", "The Born charges, as means over directions and each element's atoms, are 3.94 for La, 2.44 for Al and −1.06 for H. A line's dipole needn't follow from the mean Born charges, since their principal values run from −1.44 to −0.60 for H.", "An imaginary frequency means that in r²SCAN the crystal would distort along that vibration. Moving the atoms along the vibration at 143i cm⁻¹ would lower the space group to R-3."]}, "run_times": {"this_property": ["r²SCAN DFPT Γ-point phonons, permittivity and Born charges with their ground state (8 atoms, 128 k-points, further k-points of its own for the field's response): 19 s on 4 vCPUs (AMD EPYC)."]}}